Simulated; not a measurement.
{"material": "amorphous Si₆₂Y₃₈ oxide", "nominal_atomic_percent": {"O": 64.41, "Si": 22.06, "Y": 13.52}, "how_its_cells_were_made": "The learned potential PET-MAD-S 1.6 cooled 6 melts of about 103 atoms (starting temperature 3700 to 4300 K) at 80 to 94 K/ps, with its pressure corrected to DFT's, to 45% of their starting temperature, and then to 300 K in a few ps. VASP, in r²SCAN+rVV10 without spin, then relaxed each glass's atoms and volume at 0 K. Springs kept the hot anions from pairing. So fast a quench leaves more disorder than a real glass has, and the composition may really crystallise or unmix.", "cell": "Number 1 of 6. One cell's values scatter about the glass's.", "atoms_in_the_cell": {"O": 65, "Si": 22, "Y": 14}, "structure": {"method": "A learned potential's quench, last relaxed in r²SCAN+rVV10 by our DFT code.", "cubic_cell_side_angstrom": 11.099, "positions_angstrom": {"O": [[8.59, 8.46, 5.5], [1.74, 3.59, 5.62], [4.21, 1.04, 10.84], [5.64, 9.3, 0.47], [6.58, 5.01, 4.02], [2.23, 10.81, 6.11], [4.94, 5.81, 5.93], [4.6, 10.49, 2.63], [5.87, 1.66, 3.0], [6.13, 3.75, 1.3], [0.71, 1.26, 4.8], [3.98, 3.99, 7.98], [5.58, 11.01, 5.08], [1.93, 6.65, 1.53], [3.2, 3.65, 1.41], [8.04, 5.51, 0.94], [6.97, 9.79, 8.94], [0.98, 4.48, 0.46], [0.05, 7.59, 4.92], [9.54, 10.17, 9.96], [6.43, 7.39, 7.52], [1.69, 0.7, 0.6], [7.91, 4.56, 7.5], [4.27, 8.33, 6.25], [1.89, 8.8, 8.35], [6.62, 8.81, 2.88], [4.12, 7.97, 2.25], [7.04, 1.31, 0.58], [6.96, 4.34, 9.92], [0.35, 2.29, 2.15], [8.45, 10.63, 3.53], [5.38, 3.3, 5.8], [9.96, 3.64, 4.28], [10.79, 1.22, 7.88], [10.58, 5.88, 9.72], [1.34, 4.87, 3.2], [10.28, 0.22, 1.23], [10.89, 8.76, 0.69], [9.53, 8.25, 8.03], [8.77, 10.53, 7.58], [2.29, 2.66, 10.07], [0.06, 3.6, 8.4], [4.23, 6.6, 8.38], [10.41, 5.88, 1.97], [9.07, 1.03, 5.71], [10.78, 1.99, 10.52], [6.25, 2.53, 8.2], [10.93, 10.29, 6.07], [2.67, 9.21, 10.94], [9.17, 8.09, 2.99], [8.41, 9.54, 1.07], [2.28, 0.15, 9.2], [10.73, 5.94, 7.12], [9.12, 6.11, 4.82], [8.21, 2.68, 2.49], [3.51, 1.27, 4.14], [8.07, 7.87, 9.93], [1.24, 9.94, 3.63], [1.81, 5.52, 8.27], [3.3, 5.05, 10.33], [4.01, 1.54, 7.25], [4.35, 9.66, 8.95], [8.72, 2.53, 9.0], [4.03, 4.52, 3.81], [5.6, 6.13, 0.27]], "Si": [[5.23, 9.11, 2.03], [9.92, 0.28, 6.85], [2.44, 3.9, 0.03], [0.85, 5.46, 1.79], [0.24, 1.4, 0.84], [8.14, 9.32, 2.64], [8.56, 9.27, 8.94], [7.48, 3.53, 8.62], [4.96, 7.06, 6.91], [9.85, 9.96, 0.43], [3.35, 5.27, 8.73], [10.31, 2.35, 9.03], [2.76, 9.63, 9.42], [5.27, 4.63, 4.84], [0.21, 5.24, 8.48], [6.79, 2.29, 1.81], [2.7, 1.11, 10.46], [4.89, 0.59, 3.72], [1.1, 10.79, 4.95], [4.93, 2.85, 7.28], [9.58, 7.64, 4.5], [6.69, 4.92, 0.3]], "Y": [[1.83, 1.94, 6.84], [4.07, 5.73, 1.95], [2.31, 2.91, 3.48], [6.0, 0.07, 10.39], [5.86, 7.91, 9.79], [0.35, 8.23, 7.07], [8.51, 4.8, 3.08], [1.89, 8.83, 1.77], [7.63, 10.41, 5.54], [9.57, 6.9, 0.17], [8.39, 6.55, 7.0], [4.17, 10.37, 6.78], [0.2, 5.05, 5.06], [9.8, 1.64, 3.61]]}}, "density": {"method": "The volume that VASP's r²SCAN+rVV10 gave after the learned potential's quench.", "known_error": "It was 4% from the measured density (root mean square) in 45 oxide glasses and dense films.", "g_per_cm3": 3.53}, "thermal_conductivity": {"method": "Calculated by the harmonic theory of Allen and Feldman, in r²SCAN+rVV10 without spin, by our plane-wave PAW DFT code. That relaxed the cell's atoms again at its volume, to 0.003 eV/Å, and found its force constants by perturbation theory, at 500 eV and Γ. They were interpolated to 4×4×4 wavevectors, with the long-ranged forces of the Born charges. A mode's diffusivity sums its couplings to the others by the heat flux, and we gave that sum's delta function a Gaussian's standard deviation of 1.3 meV, which is four spacings of the lower half of the modes. The modes have Bose–Einstein statistics, and the structure is frozen at every temperature. Anharmonicity, the long free paths of sound waves, any electrons' heat and a film's interfaces are left out.", "known_error": "It usually reads low, and it failed its check on films. For about 55 bulk oxide glasses at room temperature, it gave a median 0.8 of the measured value, and 0.65 to 1.1 for eight in ten. About a quarter of those were measured as diffusivities, which we multiplied by our own heat capacities. For 19 oxide and nitride films the median was 0.8 too, but that range was 0.5 to 1.6, and it predicted the changes between one laboratory's films no better than assuming none. In–Zn and In–Ga–Zn oxides read 0.45 to 0.75, and no oxide of Hf or Zr could be checked. Other temperatures are nearly unchecked, and the cold values can be much lower still, as Si₃N₄'s was at 100 K.", "at_300_k_w_per_m_k": 0.769, "along_x_y_and_z_at_300_k_w_per_m_k": [0.824, 0.705, 0.78], "by_temperature_w_per_m_k": {"100 K": 0.439, "150 K": 0.572, "200 K": 0.66, "250 K": 0.723, "300 K": 0.769, "400 K": 0.834, "500 K": 0.875, "600 K": 0.901}}, "dielectric_response": {"method": "Perturbation theory in r²SCAN+rVV10 by our DFT code, on a shifted 2×2×2 mesh, with the ions' part from the harmonic modes at Γ. One soft mode can dominate that part in a cell.", "known_error": "These weren't themselves checked against measurements. In 356 oxide cells both constants were a median 2% above those of a method in VASP, whose static constant erred by about 25% against measured oxides. That one was 1.6 to 1.8 times too high for five of nine films with much La or Zr, and only 0.4 to 0.6 of the four highest measured constants, those of Nb₂O₅, SrTa₂O₆, LaLuO₃ and a bismuth borate.", "electronic_dielectric_constant": 2.86, "static_dielectric_constant": 9.48, "mean_born_charges_e": {"O": -1.9, "Si": 3.3, "Y": 3.65}}, "run_times": ["r²SCAN+rVV10 relaxation, perturbation theory with a field and Allen–Feldman sums in our DFT code (101 atoms): 465 s on 16 vCPUs (AMD EPYC)."]}